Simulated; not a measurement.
{"formula": "Y2Cu3AgGa4", "space_group": "P-4m2", "property": "relaxed structure and formation energy", "method": {"name": "r²SCAN", "program": "dft", "known_error": "On alloys and other crystals with few anions or none in our tests, it missed measured formation enthalpies by 0.05 eV per atom and volumes by 1.5% on average. Its competing phases and elements may have used any of our builds. Put on one zero, their energies agreed within 0.13 meV per atom in nine of ten, but about one magnetic run in fifty ended in another state."}, "notes": ["A learned potential took the relaxation's first steps, and DFT finished it. No distortion of lower symmetry was looked for, except any that an order of spins or orbitals brings, so the crystal may be unstable against one.", "The hull is built from a list of measured and predicted phases of these elements, in the same method. Most of those were relaxed by a learned potential and then loosely by DFT, which in a few left the potential's cell as it was.", "In our tests the cohesive energies of 22 transition metals missed by 0.4 eV per atom on average, and a compound carries its elements' errors in proportion.", "The states at the Fermi level are averaged over about 0.1 eV.", "A label such as Cu1 counts that element's sites, in the structure's order.", "The formation energy is relative to hcp Y (ferromagnetic in r²SCAN, unlike the real metal; the moments lower that metal by about 40 meV per Y atom), fcc Cu, fcc Ag and α-Ga.", "Our list of phases has no other structure of this formula, so none was compared."], "values": {"formation_energy_eV_per_atom": -0.456, "energy_above_hull_meV_per_atom": 27, "cohesive_energy_eV_per_atom": 3.87, "band_gap_eV": 0.0, "states_at_fermi_level_per_eV_per_atom": 0.44, "unenhanced_sommerfeld_coefficient_mJ_per_K2_per_mol_of_atoms": 1.03, "density_g_per_cm3": 7.19, "volume_Å3_per_atom": 17.44, "magnetic_order": "none", "dimensions_of_bonding": 3, "is_polar": false, "nearest_neighbours_Å": {"Cu–Ga": 2.35, "Ag–Ga": 2.53, "Y–Ga": 3.14}, "neighbours": {"Y": "8 Ga (4 at 3.14 and 4 at 3.24 Å), 6 Cu (4 at 3.14 and 2 at 3.35 Å) and 2 Ag at 3.35 Å", "Cu1": "4 Ga at 2.53 Å, 4 Ag at 2.91 Å and 4 Y at 3.35 Å [distorted cuboctahedron]", "Cu2": "5 Ga (1 at 2.35 and 4 at 2.45 Å) and 4 Y at 3.14 Å", "Ag": "4 Ga at 2.53 Å, 4 Cu at 2.91 Å and 4 Y at 3.35 Å [distorted cuboctahedron]", "Ga1 and Ga2": "4 Cu at 2.45 Å, 4 Ga at 2.91 Å and 4 Y at 3.24 Å [distorted cuboctahedron]", "Ga3": "3 Cu (1 at 2.35 and 2 at 2.53 Å), 2 Ag at 2.53 Å and 4 Y at 3.14 Å"}, "shortest_distances_of_other_pairs_Å": {"Cu–Cu": 3.93}, "lowest_mixture_of_other_formulas": [{"formula": "YCuGa2", "space_group": "Cmcm", "share_of_atoms": 0.6, "formation_energy_eV_per_atom": -0.596, "structure_is_by_analogy": true}, {"formula": "YCu3Ga2", "space_group": "Cmmm", "share_of_atoms": 0.3, "formation_energy_eV_per_atom": -0.417, "structure_is_by_analogy": true}, {"formula": "Ag", "share_of_atoms": 0.1}], "energy_above_that_mixture_meV_per_atom": 27}, "structure": {"cell": {"a": 4.12, "c": 10.271}, "sites": [["Y", "2g", 0, 0.5, 0.2569], ["Cu", "1a", 0, 0, 0], ["Cu", "2g", 0, 0.5, 0.6283], ["Ag", "1b", 0.5, 0.5, 0], ["Ga", "1c", 0.5, 0.5, 0.5], ["Ga", "1d", 0, 0, 0.5], ["Ga", "2g", 0, 0.5, 0.8571]], "relaxed_in": "r²SCAN", "before_relaxation": {"source": "a calculated one from the Alexandria database", "space_group": "P-4m2", "cell": {"a": 4.154, "c": 10.404}, "sites": [["Y", "2g", 0, 0.5, 0.2577], ["Cu", "1a", 0, 0, 0], ["Cu", "2g", 0, 0.5, 0.6284], ["Ag", "1b", 0.5, 0.5, 0], ["Ga", "1c", 0.5, 0.5, 0.5], ["Ga", "1d", 0, 0, 0.5], ["Ga", "2g", 0, 0.5, 0.8554]]}}, "notes_on_the_results": {"notes": ["No lower state came from starting with parallel or opposed spins."]}, "run_times": {"relaxation_and_ground_state": ["The learned potential PET-MAD, first guess at the structure, which DFT may not use (10 atoms): 14 s on 4 vCPUs (Intel Xeon).", "r²SCAN single point, 10 runs: from 9 s (10 atoms, 196 k-points, light settings) to 55 s (20 atoms, 98 k-points, spin-polarised, light settings) on 4 vCPUs (AMD EPYC), summing to 4.2 min.", "r²SCAN single point, 2 runs (20 atoms, 108 k-points, spin-polarised, light settings): 23 to 25 s each on 16 vCPUs (AMD EPYC).", "r²SCAN relaxation, 2 runs (10 atoms): 13 s (256 k-points, 6 steps) and 16 s (486 k-points, 5 steps) on 16 vCPUs (AMD EPYC).", "r²SCAN single point with band energies (10 atoms, 256 k-points, bands at 126 k-points): 8 s on 16 vCPUs (AMD EPYC).", "Together these used 41 vCPU-minutes."]}}